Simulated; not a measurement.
{"film": "amorphous Al–Sn–Zn oxide (Al:Sn:Zn = 1:2:4)", "defect": "one H in an oxygen vacancy", "series": "Single H atoms in oxygen vacancies in amorphous Al–Sn–Zn oxide (Al:Sn:Zn = 1:2:4), from site to site", "method": "Plane-wave PAW DFT in our DFT code, at the one k-point (¼, ¼, ¼) and at the film's own fixed lattice. r²SCAN found the structures, with the middle of a smooth cutoff at 330 eV in the searches and then at 540 eV. HSE06, DD-PBE0 and HISS are single points at those structures, at 510 eV. DD-PBE0 has 1/ε∞ = 0.287 of exact exchange, by the film's calculated ε∞, and HISS is a double range-separated hybrid. An even number of electrons was relaxed without spin, and then tested for a lower magnetic state in r²SCAN, but in the hybrids only at saddles with a narrow gap. \"HSE06, relaxed\" is no single point, but has each structure converged again in HSE06. At each charge DFT relaxed starting structures about the site, and for a full shell that stayed there a learned potential proposed more. The lowest form at the site was taken, which needn't be the lowest in the cell. Where hops were searched, it then settled, step by step, into any lower minimum that it reaches with its electrons kept, either over less than 0.2 eV or, if that minimum is no hop away, by a way no higher than its lowest hop. Values are for the settled form unless they say otherwise. Only forms with the H on metal were searched, and a hydroxyl beside trapped electrons may lie lower, as one did by 1.1 eV in r²SCAN in a cell of amorphous SnO₂. Further electrons count as the defect's if a metal within 4.2 Å of the H has a good share of them, so their trap may be a new bond beside it. Some starts at −1 moved metals, an O or the H by 1 to 3 Å to make room for one, and how fast such a form arises is unknown. The learned potential followed up only the first round of those starts, and only where that gave a new or lower form. A formation energy has the Fermi level at the conduction edge, counts O from ½O₂ and H from ½H₂ at rest, and has Kumagai and Oba's correction for a charge's images. A level (q/q′) is the Fermi level at which those charges tie. Levels are counted from the same method's conduction edge in the perfect cell, with its atoms at rest, so a negative one is in the gap and a positive one in the band. That edge is at Γ, from a 2×2×2 mesh. Electrons that spread over more than a quarter of the atoms are the band's, and give no value. Atoms' shares and charges, lengths and harmonic wavenumbers are r²SCAN's. A free energy adds the ideal gas and three modes for each atom that comes or goes, and no other change in the film's vibrations or edges. To see whether the glass itself had relaxed, each full shell's form was undone, with any missing O put back in the best of up to 25 holes. A form one hop away wasn't, and may include such a gain. It's the end of one of the lowest few hops, and others may end lower. A metal counts as bonded to O and to H within 2.35 and 2.2 Å for Al, 2.6 and 2.35 Å for Sn and 2.5 and 2.25 Å for Zn. A bond to O is broken or made if it passes that by 0.15 Å on both sides. Coordinates are in Å from the O, the vacant site, the H or the middle of two H.", "film's_making": "The film is modelled by 6 cubic and periodic cells of 165 atoms, with no surface and no hydrogen of their own. They're fully oxidised (Al at +3, Sn at +4, Zn at +2), so no cation dopes them, and they have no carriers. A learned potential cooled each from a melt, at 30 K/ps from 1,900 to 700 K, at no pressure. Its cations began mixed at random, and cells so small can't show whether they would separate. r²SCAN relaxed the cells to zero pressure, though a cube keeps a shear stress, mostly of 1 to 2 GPa, and aged them: it put a vacancy (neutral, and +2) or a proton at each O, or a hydride beside each metal atom, relaxed, undid that and relaxed again, and kept forms that were over 0.04 eV lower with no O–O or metal–metal bond. A wider search can still find lower ones. A sputtered or ALD film isn't made so, and its structure may differ.", "known_errors": "A random sample of defects was repeated, across some tens of amorphous oxides of In or Sn with various other cations. At the same structures, 34 r²SCAN levels differed in VASP by 0.03 eV, and 70 formation energies by 0.05 (root mean squares; 2 and 4% of the gap). From each method's conduction edge, 136 levels lay on average 0.53 eV higher in r²SCAN than in the RPA with G₀W₀'s edge, and 0.38 higher in HSE06 (20 and 14% of G₀W₀'s gap). DD-PBE0's and HISS's differed from the RPA's by 2 and 4% of it (root mean squares), though their gaps are 19 and 23% wider. None of those was a one-electron level, or that of a hydroxyl's own search. The following tests are of the same methods in amorphous In–Ga–Zn oxides, and not in this film. At 34 sites r²SCAN's search was repeated with twice the effort and another seed. Of their 60 forms, 49 kept their energy within 0.05 eV. Seven came out lower, by up to 0.4 eV (about 30% of r²SCAN's gap), and four higher, by up to 0.75. Forms in five compositions were relaxed again in cells eight times as large, in r²SCAN at the lower cutoff and with no new search. Some bare vacancies then gave their electrons to the band, and fell by 0.4 to 1.5 eV (30% of r²SCAN's gap or more), so the small cell can hold forms that a film wouldn't. They were all three neutral ones whose filled level lay within 0.3 eV of the conduction edge, three of 13 from there to 0.7, and seven of nine at +1 within 0.6, but none of 13 deeper forms. With electrons kept at the defect, 39 levels moved by 0.05 eV (root mean square; 4% of that gap), and 81 formation energies by 0.06, but 20 others, in which more than five atoms move over 0.5 Å, by 0.18 (15%). Those tests were made before starts that rearrange the film were added at −1. With about twice the starts, that form's energy then stayed within 0.05 eV at 11 of 16 sites, fell at two, by up to 0.7 eV (about half of r²SCAN's gap), and rose at three, by up to 0.5. In cells eight times as large, 20 forms with two electrons trapped beside one H were relaxed again too. Five of the nine whose filled level lay over r²SCAN's conduction edge or within 0.3 eV of it gave them to the band, but none of 11 deeper ones. With their electrons kept, their levels moved by 0.05 eV (root mean square; 3% of r²SCAN's gap).", "lab_check": "Nothing that this method gives for defects in this film has been checked against measurements. Against six measured amorphous oxides with Sn or Mg, HSE06's gaps were on average 31% too narrow, and HISS's and DD-PBE0's 12 and 15% off (root mean squares). What follows is of the same method in oxides of In, Ga and Zn alone. We found no measured thermodynamic level or formation energy of this defect in an amorphous film, so those and their trends with composition are unchecked. In crystalline ZnO, r²SCAN makes H on an O site a shallow donor, as is observed. Five of hydrogen's harmonic wavenumbers in crystalline ZnO and In₂O₃ were 5.3% from measured ones in r²SCAN (root mean square, with the stretches' anharmonicity taken out), which just misses our bar of 5%. This defect's two were 8% low and 5% high. HSE06's gap of amorphous InGaZnO₄ is 21% under measured ones, and DD-PBE0's and HISS's are 8 to 9% over.", "cell": {"atoms": "Al10 Sn20 Zn40 O95", "side_Å": 12.65, "film's_density_g/cm³": 5.56}, "site": "cell 6, site 154 (SnZn3), an O that was chosen at random, apart from its cell's others", "that_O_in_the_perfect_film": {"its_metals_(and_how_many_O_each_has)": "Zn at 1.98 Å (4 O), Sn at 2.02 Å (6 O), Zn at 2.08 Å (4 O), Zn at 2.23 Å (5 O)", "Bader_charge_e": -1.28, "electron's_potential_energy_over_the_mean_at_O_eV": 0.52, "atoms_within_3.5_Å_xyz": "O 0.00 0.00 0.00; Zn 1.63 1.10 0.25; Sn -0.51 -0.22 1.95; Zn 1.20 -1.16 -1.24; Zn -1.30 0.03 -1.81; O 1.44 0.43 2.23; O 0.54 0.14 -2.69; O -2.09 -1.62 -0.96; O 2.82 -0.28 -0.61; O -2.46 -0.66 1.47; O -0.18 -2.31 2.06; O -1.29 2.84 0.08; O 0.66 -3.01 -0.90; O 1.73 2.49 -1.08; O -0.79 1.87 2.53; O -2.95 0.79 -1.18; Zn -1.96 -2.55 1.00; Al -3.43 -0.61 -0.13"}, "cell's_gap_eV": {"r²SCAN": 1.59, "HSE06": 2.75, "DD-PBE0": 3.82, "HISS": 3.7, "HSE06, relaxed": 2.8}, "calculated_static_permittivity_in_the_correction": 12.4, "charges": [{"charge": "+1", "starting_structures": "26", "hydrogen_is": "H on metal", "hydrogen": [{"nearest_O_Å": 2.518, "its_metals": "Zn at 1.76 Å (3 O), Sn at 1.88 Å (5 O)", "Bader_charge_e": -0.44}], "from_the_chosen_site_Å": 0.33, "film's_change": {"furthest_move": "Zn by 0.80 Å", "move_over_0.5_Å": "1 Zn", "bonds_made": "1 Zn–O"}, "atoms_within_3.5_Å_xyz": "H 0.00 0.00 0.00; Zn 1.61 0.70 -0.11; Sn -0.39 -0.38 1.80; O 1.57 0.23 1.95; Zn -1.29 -0.26 -2.26; O -2.30 -0.83 1.27; O -1.83 -1.76 -1.12; O -1.15 2.65 -0.15; O -0.65 1.70 2.33; O 0.61 -0.28 -2.90; O -0.02 -2.46 1.82; O 2.87 -0.56 -0.90; O 1.82 2.21 -1.31; O -2.77 0.60 -1.41; Zn 1.76 -1.69 -2.07; Al -3.25 -0.78 -0.34; Zn -1.80 -2.73 0.80", "H's_wavenumbers_cm⁻¹": [1325, 1194, 590], "formation_energy_eV": {"r²SCAN": 2.59, "HSE06": 2.62, "DD-PBE0": 3.09, "HISS": 3.2, "HSE06, relaxed": 2.64}, "of_which_the_images'_correction_in_r²SCAN_eV": 0.1, "a_lower_form_one_hop_away": {"hop": "from H on metal to a hydroxyl", "barrier_in_r²SCAN_eV": 1.06, "formation_energy_eV": {"r²SCAN": 2.47, "HSE06": 2.42, "DD-PBE0": 2.92, "HISS": 3.09, "HSE06, relaxed": 2.46}}, "to_add_for_a_free_energy_eV": {"note": "Those two gases can't be in equilibrium together. In H₂, water sets a far lower potential for O, which wasn't calculated."}}, {"charge": "0", "starting_structures": "11, of which 4 gave electrons to the conduction band", "hydrogen_is": "H on metal", "hydrogen": [{"nearest_O_Å": 2.523, "its_metals": "Zn at 1.79 Å (3 O), Sn at 1.87 Å (5 O)", "Bader_charge_e": -0.44}], "trapped_electrons": {"of_the_highest_filled_level": "Sn with 5 O has 29% (and gains 0.52 e)"}, "from_the_chosen_site_Å": 0.31, "film's_change": {"furthest_move": "O by 1.14 Å", "move_over_0.5_Å": "2 O and 1 Zn", "bonds_broken": "2 Al–O and 1 Sn–O", "bonds_made": "2 Al–O and 1 Zn–O"}, "trapped_electrons'_Kohn–Sham_level_eV": {"r²SCAN": -0.15, "HSE06": -0.72, "DD-PBE0": -1.67, "HISS": -1.31, "HSE06, relaxed": -0.79}, "formation_energy_eV": {"r²SCAN": 3.92, "HSE06": 3.76, "DD-PBE0": 3.81, "HISS": 4.11, "HSE06, relaxed": 3.75}}, {"charge": "−1", "starting_structures": "120, of which 49 gave electrons to the conduction band, 12 trapped their charge elsewhere in the film and 9 went to another place or bonding", "hydrogen_is": "H on metal", "hydrogen": [{"nearest_O_Å": 2.493, "its_metals": "Sn at 1.84 Å (5 O), Zn at 1.84 Å (3 O)", "Bader_charge_e": -0.42}], "trapped_electrons": {"of_the_highest_filled_level": "Sn with 4 O has 24% (and gains 0.95 e), Zn with 3 O has 11% (and gains 0.23 e)", "closest_of_those_metals": "Sn–Zn at 2.74 Å, against 3.53 in the perfect film"}, "from_the_chosen_site_Å": 0.33, "film's_change": {"furthest_move": "O by 1.71 Å", "move_over_0.5_Å": "5 O, 4 Zn and 1 Sn", "bonds_broken": "1 Al–O, 3 Sn–O and 3 Zn–O", "bonds_made": "1 Al–O, 2 Sn–O and 3 Zn–O"}, "atoms_within_3.5_Å_xyz": "H 0.00 0.00 0.00; Sn -0.43 -0.33 1.76; Zn 1.67 0.76 -0.14; O 1.56 0.28 1.92; O -1.87 -1.63 -1.09; O -2.39 -0.86 1.26; O -0.85 2.78 -0.20; O -0.69 1.71 2.29; O 0.00 -2.41 1.81; Zn -1.98 -0.05 -2.27; O 0.78 -0.03 -3.00; O 2.92 -0.52 -0.92; O 1.79 2.27 -1.33; Zn 1.76 -1.53 -2.16; Zn -1.74 -2.70 0.77; O 0.80 -3.10 -1.19", "H's_wavenumbers_cm⁻¹": [1438, 1046, 610], "trapped_electrons'_Kohn–Sham_level_eV": {"r²SCAN": -0.8, "HSE06": -1.52, "DD-PBE0": -2.49, "HISS": -2.16, "HSE06, relaxed": -1.54}, "formation_energy_eV": {"r²SCAN": 3.96, "HSE06": 3.56, "DD-PBE0": 3.15, "HISS": 3.46, "HSE06, relaxed": 3.52}, "of_which_the_images'_correction_in_r²SCAN_eV": 0.14, "to_add_for_a_free_energy_eV": {"note": "Those two gases can't be in equilibrium together. In H₂, water sets a far lower potential for O, which wasn't calculated."}}], "level_(+1/−1)_from_the_conduction_edge_eV": {"r²SCAN": 0.69, "HSE06": 0.47, "DD-PBE0": 0.03, "HISS": 0.13, "HSE06, relaxed": 0.44}, "that_level_with_the_lower_forms_one_hop_away_eV": {"r²SCAN": 0.74, "HSE06": 0.57, "DD-PBE0": 0.12, "HISS": 0.18, "HSE06, relaxed": 0.53}, "stable_charge_at_the_conduction_edge,_before_any_hop": {"r²SCAN": "+1", "HSE06": "+1", "DD-PBE0": "+1", "HISS": "+1", "HSE06, relaxed": "+1"}, "those_methods_agree_on_it": true, "formation_energy_of_this_site's_vacancy_with_no_H,_before_any_settling_elsewhere,_by_charge_eV": {"+2": {"r²SCAN": 3.25, "HSE06": 3.44, "DD-PBE0": 4.4, "HISS": 4.48, "HSE06, relaxed": 3.51}, "0": {"r²SCAN": 3.12, "HSE06": 2.88, "DD-PBE0": 2.95, "HISS": 3.24, "HSE06, relaxed": 2.88}}, "energy_of_filling_it_from_H₂,_for_each_H,_with_electrons_at_the_conduction_edge_eV": {"from charge 0 to +1": {"r²SCAN": -0.53, "HSE06": -0.27, "DD-PBE0": 0.14, "HISS": -0.05, "HSE06, relaxed": -0.23}, "from charge +2 to +1": {"r²SCAN": -0.66, "HSE06": -0.83, "DD-PBE0": -1.3, "HISS": -1.28, "HSE06, relaxed": -0.86}}, "repeats": [{"method": "Exact exchange with RPA correlation in our DFT code, on r²SCAN's orbitals, with a screening cutoff of 200 eV and at the same k-point and structures. The program warns of so coarse a mesh, but in one InGaZnO₄ cell a 2×2×2 one moved a level and two barriers by under 0.01 eV (about 1% of a barrier). The gap and the edge are G₀W₀'s, on r²SCAN, with a 2×2×2 mesh and a screening cutoff of 100 eV, and the images' correction is r²SCAN's.", "cell's_gap_eV": 3.25, "level_(+1/−1)_from_the_conduction_edge_eV": 0.04}], "notes": ["At charge 0, in r²SCAN, the highest filled level lies over the conduction edge or within 0.6 eV of it, so in a larger cell the band may take its electrons.", "At charge −1, a start whose charge was trapped further off, and so doesn't count as this defect's, lay 0.4 eV lower in the search.", "At charge −1, a start in which the vacancy or its H went to another place or bonding lay 0.5 eV lower in the search."], "note_on_the_runs": "A run of rough relaxations has up to four, with the time of all and the steps of the longest.", "run_times": ["rough r²SCAN relaxations of a search, in our DFT code, 80 runs (165 atoms): 61 to 3,122 s each on 4 vCPUs (AMD EPYC, AMD EPYC 9755, Intel Xeon).", "relaxations with a learned potential, and not DFT, 2 runs (165 atoms): 4 to 7 s each on one shared H100.", "r²SCAN relaxation and single point, in our DFT code, 7 runs (165 atoms): 212 to 856 s each on 8 vCPUs (Intel Xeon).", "single points in HSE06, DD-PBE0, HISS, with the search for lower states, in our DFT code, 6 runs (165 atoms): 39 to 107 s each on one H100.", "HSE06 relaxation and single point, in our DFT code, 6 runs (165 atoms): 20 to 45 s each on one H100.", "r²SCAN force constants by finite differences, in our DFT code, 3 runs (165 atoms): 240 to 426 s each on 8 vCPUs (AMD EPYC, AMD EPYC 9755, Intel Xeon).", "the molecule O₂ in each method, in our DFT code (2 atoms): 88 s on one H200.", "the molecule H₂ in each method, in our DFT code (2 atoms): 43 s on one H200.", "single point with r²SCAN, then GW, in our DFT code (165 atoms): 36 s on one H100.", "single point with r²SCAN, then the RPA, in our DFT code, 2 runs (165 atoms): 85 to 87 s each on one H100.", "single points in r²SCAN, HSE06, DD-PBE0, HISS, with the search for lower states, in our DFT code (165 atoms): 131 s on one H100.", "single points in HSE06, with the search for lower states, in our DFT code (165 atoms): 37 s on one H100."]}